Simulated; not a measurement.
{"formula": "CdS", "space_group": "F-43m", "property": "a dopant's or impurity's charge states, levels and formation energy", "of": {"defect": "As on S's site"}, "series": ["Guests on S's site in CdS (F-43m)", "As on S's site in different crystals"], "results": {"r²SCAN": {"method": {"name": "r²SCAN supercell at one k-point, searched from several starting structures in PBEsol, corrected for its size, and set against HSE06's band edges, with the energies of the states that are stable or nearly so from a larger supercell of 128 atoms", "program": "VASP 6.6.1 for the supercells and the alignment of the band edges, and our DFT code for the host's permittivities, gap in HSE06 and competing phases, with our own scripts for the search, the relaxations and the size correction", "known_error": "As it's run here, 23 levels of single acceptors were 0.20 eV from measured ones on average, or 48% of their mean depth, and mostly too deep. It gave no value for 1 more, which may be the harder ones. The tests of the method as it's run here weren't blind: the calculation, and our rules for which values count, were refined after results on those cases had been seen, though nothing was fitted to them. With earlier builds and no larger supercell, a blind test missed our pass mark on 15 acceptors, whose depths were 0.20 eV from measured ones on average (75% of the mean depth), and mostly too large. Localised holes have come out as much as 0.8 eV too deep, which for Zn in Ga₂O₃ was 108% of the measured depth. Formation energies were checked only for 8 interstitial 3d metals in Si, and were 0.43 eV (16%) from measured ones on average, and mostly too low.", "formation_energies": "They are VASP's, all raised by 0.05 eV, which is our DFT code's difference from it on single points at a charge of −1, each with its own elements. That is because VASP's PAW files here are lighter."}, "values": {"host_band_gap_in_HSE06_eV": 2.11, "stable_charges": [3, 2, 1, 0, -1], "transition_levels": [{"charges": "+3/+2", "above_valence_band_eV": 0.3, "below_conduction_band_eV": 1.81}, {"charges": "+2/+1", "above_valence_band_eV": 0.31, "below_conduction_band_eV": 1.79}, {"charges": "+1/0", "above_valence_band_eV": null, "below_conduction_band_eV": null}, {"charges": "0/-1", "rests_on": "the carrier's orbital in the distorted cell without it, which avoids self-interaction", "above_valence_band_eV": 1.15, "below_conduction_band_eV": 0.96, "kind": "hole localised at the defect"}], "formation_energy_with_fermi_level_at_valence_band_top_eV": {"+5": 0.39, "+4": 0.4, "+3": 0.26, "+2": 0.56, "+1": 0.87, "0": 1.22, "-1": 2.36}, "formation_energy_with_fermi_level_in_mid_gap_eV": 1.22, "growth_for_these_energies": {"favours_the_defect": "most", "chemical_potentials_from_elements_at_0_K_eV": {"As": -0.1, "S": -1.38}, "in_equilibrium_with": ["solid CdAs₂ from the Materials Project", "solid Cd₃As₂ from the Materials Project"]}, "unpaired_electrons": {"+3": 0, "+2": 1, "+1": null, "0": 1, "-1": 0}}, "bader_charges": {"method": "Bader's partition of r²SCAN's density in our DFT code, on VASP's structures and spins, in units of e. They are usually much smaller than formal charges.", "by_the_cell's_charge": {"+3": {"guest": 0.23, "atom_that_it_replaces": -0.94, "nearest_neighbours": [{"element": "Cd", "count": 2, "mean_charge": 0.88, "in_the_perfect_crystal": 0.94}, {"element": "S", "count": 2, "mean_charge": -0.79, "in_the_perfect_crystal": -0.94}]}, "+2": {"guest": -0.09, "atom_that_it_replaces": -0.94, "nearest_neighbours": [{"element": "Cd", "count": 1, "mean_charge": 0.87, "in_the_perfect_crystal": 0.94}, {"element": "S", "count": 1, "mean_charge": -0.74, "in_the_perfect_crystal": -0.94}]}, "+1": {"guest": -0.3, "atom_that_it_replaces": -0.94, "nearest_neighbours": [{"element": "Cd", "count": 4, "mean_charge": 0.84, "in_the_perfect_crystal": 0.94}, {"element": "S", "count": 1, "mean_charge": -0.78, "in_the_perfect_crystal": -0.94}]}, "−1": {"guest": -0.79, "atom_that_it_replaces": -0.94, "nearest_neighbours": [{"element": "Cd", "count": 4, "mean_charge": 0.79, "in_the_perfect_crystal": 0.94}]}}}, "second_code": {"method": "Our DFT code repeated the stable states in r²SCAN as single points on VASP's structures and spins, with its own PAW files and its own energies of the elements. It then searched each for a lower electronic state, with the spin free and the atoms held. The structures, the band edges, any change in a larger supercell and any hydrogen-like estimate are taken from the first calculation, so those aren't checked. For a localised carrier only the closed shell at its structure was repeated, since its energy is taken from that.", "levels_above_valence_band": {"(+3/+2)": {"VASP_eV": 0.3, "dft_eV": 0.35, "difference_as_percent_of_the_gap": 2.5}, "(+2/+1)": {"VASP_eV": 0.31, "dft_eV": 0.33, "difference_as_percent_of_the_gap": 0.9}, "(0/−1)": {"VASP_eV": 1.15, "dft_eV": 1.14, "difference_as_percent_of_the_gap": -0.1}}, "formation_energy_from_the_elements_in_mid_gap": {"VASP_eV": 2.44, "dft_eV": 2.5, "difference_as_percent": 2.0}, "search_by_charge": {"+3": "It found no state more than 0.05 eV lower.", "+2": "It found no state more than 0.05 eV lower.", "+1": "It found no state more than 0.05 eV lower.", "−1": "It found no state more than 0.05 eV lower."}}, "g0w0": {"method": "Our DFT code ran G₀W₀ from r²SCAN, without spin–orbit coupling, on the host's own cell, with a k-mesh of 4×4×4, and on the defect's closed shells, with the supercell's 54 sites and one k-point. A closed shell's quasiparticle gives the level with the atoms held, and our own code corrects that for the cell's size, taking its charge as a point. VASP's energy of the relaxation that follows is added where an electron leaves, and subtracted where one arrives. A level that takes several electrons at once is the mean of its steps. These levels weren't converged in the cell's size or checked against measurements, and a d or f level can depend strongly on the functional from which G₀W₀ starts.", "host's_gap_eV": 2.37, "levels": {"(+3/+2)": {"r²SCAN's_level_as_percent_of_HSE06's_gap": 14, "G₀W₀'s_level_above_its_valence_band_eV": 0.54, "as_percent_of_its_gap": 23, "steps": [{"from_charge": 3, "to_charge": 2, "G₀W₀'s_level_with_the_atoms_held_eV": 1.86, "r²SCAN's_relaxation_energy_in_the_first_supercell_eV": 1.43, "change_in_a_larger_supercell_eV": 0.11}]}, "(+2/+1)": {"r²SCAN's_level_as_percent_of_HSE06's_gap": 15, "G₀W₀'s_level_above_its_valence_band_eV": 0.32, "as_percent_of_its_gap": 14, "steps": [{"from_charge": 1, "to_charge": 2, "G₀W₀'s_level_with_the_atoms_held_eV": -0.05, "r²SCAN's_relaxation_energy_in_the_first_supercell_eV": 0.26, "change_in_a_larger_supercell_eV": 0.12}]}}}}, "HSE06": {"method": {"name": "HSE06 supercell at one k-point, with the atoms relaxed from where r²SCAN left them after a search in PBEsol, and corrected for its size, with r²SCAN's changes of energy in a larger supercell of 128 atoms", "program": "Our DFT code, after the semilocal runs in VASP 6.6.1, with our own scripts for the search, the relaxations and the size correction", "known_error": "As it's run here, 22 levels of single acceptors were 0.12 eV from measured ones on average, or 29% of their mean depth. It gave no value for 2 more, which may be the harder ones. The tests of the method as it's run here weren't blind: the calculation, and our rules for which values count, were refined after results on those cases had been seen, though nothing was fitted to them. It usually binds a localised hole less deeply than the study in r²SCAN does."}, "values": {"host_band_gap_eV": 2.11, "stable_charges": [5, 3, 1, 0, -1], "further_charges_may_be_stable": true, "transition_levels": [{"charges": "+5/+3", "above_valence_band_eV": 0.03, "below_conduction_band_eV": 2.08}, {"charges": "+3/+1", "above_valence_band_eV": 0.42, "below_conduction_band_eV": 1.69}, {"charges": "+1/0", "above_valence_band_eV": 0.59, "below_conduction_band_eV": 1.52}, {"charges": "0/-1", "above_valence_band_eV": 1.01, "below_conduction_band_eV": 1.1}], "capture_of_a_carrier": {"charge_before": 0, "captures": "electron", "zero_phonon_line_eV": 1.1, "relaxation_energy_eV": 0.41, "mean_phonon_energy_meV": 24, "huang_rhys_factor": 17.3, "classical_barrier_to_nonradiative_capture_eV": 0.29, "emission_peak_if_radiative_eV": 0.69, "emission_width_at_300_K_eV": 0.35}}}, "DD-RSH-CAM": {"method": {"name": "DD-RSH-CAM supercell at one k-point, with the atoms relaxed from where r²SCAN left them after a search in PBEsol, and corrected for its size, with r²SCAN's changes of energy in a larger supercell of 128 atoms", "program": "Our DFT code, after the semilocal runs in VASP 6.6.1, with our own scripts for the search, the relaxations and the size correction", "known_error": "As it's run here, 20 levels of single acceptors were 0.53 eV from measured ones on average, or 122% of their mean depth, and mostly too deep. We count that as a miss. It gave no value for 4 more, which may be the harder ones. The tests of the method as it's run here weren't blind: the calculation, and our rules for which values count, were refined after results on those cases had been seen, though nothing was fitted to them. Localised holes have come out over 1 eV too deep, which for Li in MgO is over 150% of the measured depth."}, "values": {"host_band_gap_eV": 2.68, "stable_charges": [5, 3, 1, 0, -1], "further_charges_may_be_stable": true, "transition_levels": [{"charges": "+5/+3", "above_valence_band_eV": 0.43, "below_conduction_band_eV": 2.25}, {"charges": "+3/+1", "above_valence_band_eV": 0.77, "below_conduction_band_eV": 1.91}, {"charges": "+1/0", "above_valence_band_eV": 0.96, "below_conduction_band_eV": 1.72}, {"charges": "0/-1", "above_valence_band_eV": 1.38, "below_conduction_band_eV": 1.3}], "capture_of_a_carrier": {"charge_before": 0, "captures": "electron", "zero_phonon_line_eV": 1.3, "relaxation_energy_eV": 0.5, "mean_phonon_energy_meV": 23, "huang_rhys_factor": 22.1, "classical_barrier_to_nonradiative_capture_eV": 0.32, "emission_peak_if_radiative_eV": 0.8, "emission_width_at_300_K_eV": 0.39}}}}, "agreement": "The functionals r²SCAN, HSE06 and DD-RSH-CAM agree that this defect can turn positive (a donor level) or negative (an acceptor level), but not on its charges: in r²SCAN it is stable at a charge of +3, +2, +1, 0 and −1; in HSE06 and DD-RSH-CAM at +5, +3, +1, 0 and −1. A level counts here however deep it is, and needn't dope the crystal. Further charges may be stable in HSE06 and DD-RSH-CAM. Of the levels that can be compared, (+5/+3) differs most: HSE06 and DD-RSH-CAM put it 1% and 16% of the way up their gaps, and differ by 15% of the gap. Levels that aren't settled in r²SCAN are left out of this comparison, and may differ more. These results aren't independent: the hybrids start from r²SCAN's structures and spins, or from each other's, and try no other charge, and r²SCAN takes HSE06's band edges.", "formation_energy_from_the_elements_in_mid_gap": {"about": "The guest comes from its element at 0 K, and any atom that it replaces returns to its own, so no compound limits their chemical potentials. The Fermi level is in the middle of HSE06's gap, and each method has its own lowest charge there. The elements have r²SCAN's structures and magnetic orders in each method, but for weak moments and moves worth under 0.05 eV, and any change that r²SCAN found in a larger supercell is added in each. Unless it's noted otherwise, the r²SCAN and rev-vdW-DF2 values are VASP's, shifted by our DFT code's difference from it on single points in r²SCAN. The HSE06 value comes from the same code and supercells as its levels, with no dispersion forces. The rev-vdW-DF2 value comes from single points in VASP on r²SCAN's structures and spins, at each charge within 0.5 eV of the lowest in r²SCAN. HSE06's and rev-vdW-DF2's formation energies haven't been checked against measurements. The charge in mid-gap is 0 in r²SCAN, −1 in HSE06.", "r²SCAN": {"program": "VASP, shifted towards our DFT code", "charge": 0, "energy_eV": 2.5}, "HSE06": {"program": "our DFT code", "charge": -1, "energy_eV": 2.61, "by_charge_with_fermi_level_at_valence_band_top_eV": {"+5": 1.18, "+3": 1.23, "+1": 2.07, "0": 2.66, "−1": 3.67}}, "rev-vdW-DF2": {"no_value": "In r²SCAN the state in mid-gap has a localised carrier that this functional isn't expected to hold, so it wasn't run."}, "agreement": {"on_the_sign": "they agree", "spread_eV": 0.11, "spread_as_percent_of_the_mean_size": 4}}, "explaining_quantities": {"about": "These are for the first supercell, and the charges that came out stable, except those whose energy is only an estimate. Each functional relaxes from the last one's structure, and stops once it's predicted to gain under 8 meV more (16 in r²SCAN, after its first step), so distances may be a few hundredths of an Å off its own minimum, or still the last one's. One k-point can split bonds that should be equal, by as much as 6% for a soft centre in a narrow gap, and so a splitting of that size doesn't show a real distortion. A guest's move off its site may be false too. Orbitals are Kohn–Sham ones at the supercell's one k-point, which misses the band edges, and count from that functional's own valence-band top with no correction for the cell's charge, so they aren't transition levels. The nearest atoms needn't all be bonded.", "host_band_edges_on_r²SCAN's_structure_with_the_mean_potentials_aligned": {"r²SCAN": {"valence_band_top_eV": 0.0, "conduction_band_bottom_eV": 1.53}, "HSE06": {"valence_band_top_eV": -0.39, "conduction_band_bottom_eV": 1.72}}, "host_static_permittivity_in_r²SCAN_principal_values": [9.1, 9.1, 9.1], "r²SCAN": {"moments_and_shares": "within VASP's atomic spheres", "nearest_atoms_of_the_replaced_atom_Å": {"Cd": [2.54, 2.54, 2.55, 2.55]}, "by_charge": {"+3": {"nearest_atoms_Å": {"S": [2.29, 2.35], "Cd": [2.72, 2.74]}, "guest_off_its_site_Å": 1.66, "largest_move_of_a_host_atom_Å": 0.86, "the_cell's_moment_μB": 0, "highest_filled_orbital": {"eV": 0.18, "percent_on_the_guest": 36}, "lowest_empty_orbital": {"eV": 1.81, "percent_on_the_guest": 28}}, "+2": {"nearest_atoms_Å": {"S": [2.28], "Cd": [2.71, 2.83, 2.84]}, "guest_off_its_site_Å": 0.74, "largest_move_of_a_host_atom_Å": 1.28, "the_cell's_moment_μB": 1, "moment_on_the_guest_μB": 0.27, "highest_filled_orbital": {"eV": -0.1, "percent_on_the_guest": 5}, "lowest_empty_orbital": {"eV": 0.44, "percent_on_the_guest": 39}}, "+1": {"is_settled": false, "nearest_atoms_Å": {"S": [2.36], "Cd": [2.62, 2.62, 2.79, 2.79]}, "guest_off_its_site_Å": 0.71, "largest_move_of_a_host_atom_Å": 1.24, "the_cell's_moment_μB": 0, "highest_filled_orbital": {"eV": 0.21, "percent_on_the_guest": 30}, "lowest_empty_orbital": {"eV": 2.09, "percent_on_the_guest": 19}}, "0": {"nearest_atoms_Å": {"Cd": [2.56, 2.57, 2.66, 2.68]}, "guest_off_its_site_Å": 0.05, "largest_move_of_a_host_atom_Å": 0.15, "percent_of_the_trapped_carrier_on_the_guest": 42}, "-1": {"no_atom_moved_in_this_functional": true, "nearest_atoms_Å": {"Cd": [2.53, 2.53, 2.53, 2.53]}, "guest_off_its_site_Å": 0.02, "largest_move_of_a_host_atom_Å": 0.04, "the_cell's_moment_μB": 0, "highest_filled_orbital": {"eV": 0.63, "percent_on_the_guest": 32}, "lowest_empty_orbital": {"eV": 2.52, "percent_on_the_guest": 2}}}}, "HSE06": {"moments_and_shares": "Hirshfeld's and Voronoi's, in our DFT code", "nearest_atoms_of_the_replaced_atom_Å": {"Cd": [2.54, 2.54, 2.55, 2.55]}, "by_charge": {"+5": {"nearest_atoms_Å": {"S": [2.26, 2.26, 2.27], "Cd": [3.31]}, "guest_off_its_site_Å": 2.23, "largest_move_of_a_host_atom_Å": 0.67, "the_cell's_moment_μB": 0, "highest_filled_orbital": {"eV": -0.16, "percent_on_the_guest": 0}, "lowest_empty_orbital": {"eV": 2.09, "percent_on_the_guest": 18}}, "+3": {"nearest_atoms_Å": {"S": [2.28, 2.33], "Cd": [2.73, 2.74]}, "guest_off_its_site_Å": 1.68, "largest_move_of_a_host_atom_Å": 0.88, "the_cell's_moment_μB": 0, "highest_filled_orbital": {"eV": 0.31, "percent_on_the_guest": 39}, "lowest_empty_orbital": {"eV": 2.55, "percent_on_the_guest": 19}}, "+1": {"nearest_atoms_Å": {"S": [2.35], "Cd": [2.62, 2.62, 2.8, 2.82]}, "guest_off_its_site_Å": 0.7, "largest_move_of_a_host_atom_Å": 1.26, "the_cell's_moment_μB": 0, "highest_filled_orbital": {"eV": 0.27, "percent_on_the_guest": 34}, "lowest_empty_orbital": {"eV": 2.76, "percent_on_the_guest": 14}}, "0": {"no_atom_moved_in_this_functional": true, "nearest_atoms_Å": {"Cd": [2.56, 2.57, 2.66, 2.68]}, "guest_off_its_site_Å": 0.05, "largest_move_of_a_host_atom_Å": 0.15, "the_cell's_moment_μB": 1, "moment_on_the_guest_μB": 0.52, "highest_filled_orbital": {"eV": 0.25, "percent_on_the_guest": 37}, "lowest_empty_orbital": {"eV": 1.32, "percent_on_the_guest": 46}}, "-1": {"nearest_atoms_Å": {"Cd": [2.52, 2.53, 2.53, 2.53]}, "guest_off_its_site_Å": 0.01, "largest_move_of_a_host_atom_Å": 0.04, "the_cell's_moment_μB": 0, "highest_filled_orbital": {"eV": 0.66, "percent_on_the_guest": 38}, "lowest_empty_orbital": {"eV": 3.12, "percent_on_the_guest": 1}}}}, "DD-RSH-CAM": {"moments_and_shares": "Hirshfeld's and Voronoi's, in our DFT code", "nearest_atoms_of_the_replaced_atom_Å": {"Cd": [2.54, 2.54, 2.55, 2.55]}, "by_charge": {"+5": {"nearest_atoms_Å": {"S": [2.24, 2.25, 2.25], "Cd": [3.3]}, "guest_off_its_site_Å": 2.24, "largest_move_of_a_host_atom_Å": 0.66, "the_cell's_moment_μB": 0, "highest_filled_orbital": {"eV": -0.14, "percent_on_the_guest": 0}, "lowest_empty_orbital": {"eV": 2.7, "percent_on_the_guest": 17}}, "+3": {"nearest_atoms_Å": {"S": [2.27, 2.31], "Cd": [2.74, 2.75]}, "guest_off_its_site_Å": 1.69, "largest_move_of_a_host_atom_Å": 0.88, "the_cell's_moment_μB": 0, "highest_filled_orbital": {"eV": 0.4, "percent_on_the_guest": 41}, "lowest_empty_orbital": {"eV": 3.13, "percent_on_the_guest": 18}}, "+1": {"nearest_atoms_Å": {"S": [2.33], "Cd": [2.63, 2.63, 2.8, 2.83]}, "guest_off_its_site_Å": 0.71, "largest_move_of_a_host_atom_Å": 1.26, "the_cell's_moment_μB": 0, "highest_filled_orbital": {"eV": 0.37, "percent_on_the_guest": 37}, "lowest_empty_orbital": {"eV": 3.39, "percent_on_the_guest": 13}}, "0": {"nearest_atoms_Å": {"Cd": [2.58, 2.59, 2.7, 2.71]}, "guest_off_its_site_Å": 0.08, "largest_move_of_a_host_atom_Å": 0.17, "the_cell's_moment_μB": 1, "moment_on_the_guest_μB": 0.56, "highest_filled_orbital": {"eV": 0.37, "percent_on_the_guest": 41}, "lowest_empty_orbital": {"eV": 2.01, "percent_on_the_guest": 49}}, "-1": {"nearest_atoms_Å": {"Cd": [2.53, 2.54, 2.54, 2.54]}, "guest_off_its_site_Å": 0.01, "largest_move_of_a_host_atom_Å": 0.04, "the_cell's_moment_μB": 0, "highest_filled_orbital": {"eV": 0.77, "percent_on_the_guest": 40}, "lowest_empty_orbital": {"eV": 3.74, "percent_on_the_guest": 1}}}}}, "structure": {"host": {"relaxed_in": "r²SCAN", "relaxed_by": "our DFT code", "cell": {"a": 5.878}, "sites": [["Cd", "4a", 0, 0, 0], ["S", "4c", 0.25, 0.25, 0.25]], "starting_structure": "a measured one from the Crystallography Open Database"}, "defect_in_r²SCAN": {"supercell_vectors_Å": [[-8.816, 0.0, 8.816], [0.0, 8.816, 8.816], [-8.816, 8.816, 0.0]], "the_16_nearest_atoms_from_the_guest_by_charge_Å": {"+3": [["S", -1.82, 1.18, 0.75], ["S", 0.42, 1.39, -1.84], ["Cd", 2.62, 0.62, -0.34], ["Cd", -1.02, -2.42, -0.76], ["Cd", -1.04, 0.58, 3.1], ["Cd", -0.82, 3.32, -0.51], ["S", -2.62, -1.19, -2.25], ["Cd", -1.06, 0.22, -3.66], ["Cd", -3.9, 0.19, -0.59], ["S", 3.48, -1.17, -1.8], ["S", 0.59, -3.99, -1.87], ["S", 3.77, 2.09, 1.17], ["S", -2.19, -3.84, 0.99], ["S", 0.71, 1.91, 4.1], ["Cd", 2.19, -2.96, 2.77], ["Cd", 2.02, -2.56, -3.39]], "+2": [["S", -1.56, 1.64, 0.27], ["Cd", -1.18, -2.0, -1.39], ["Cd", 2.14, 1.28, -1.33], ["Cd", -0.72, 0.86, 2.61], ["Cd", 1.6, -1.46, 1.92], ["S", 0.52, 2.55, -2.75], ["S", -2.52, -0.43, -2.8], ["Cd", -3.78, 0.89, -1.07], ["Cd", -0.77, 3.9, -1.06], ["S", -2.45, -3.3, 0.36], ["S", 3.42, 2.55, 0.39], ["S", 0.5, -3.37, -2.61], ["S", 3.09, -3.0, 0.4], ["S", 3.44, -0.42, -2.59], ["S", -2.48, -0.55, 3.56], ["Cd", -0.97, 1.05, -4.18]], "+1, not settled": [["S", -1.65, 1.67, 0.28], ["Cd", -1.21, -1.97, -1.22], ["Cd", 1.98, 1.22, -1.23], ["Cd", -0.76, 0.8, 2.56], ["Cd", 1.46, -1.43, 1.9], ["S", -2.56, -0.46, -2.76], ["S", 0.49, 2.59, -2.77], ["Cd", -3.81, 0.88, -1.03], ["Cd", -0.84, 3.83, -1.02], ["S", -2.55, -3.37, 0.39], ["S", 0.42, -3.35, -2.58], ["S", 3.38, 2.56, 0.38], ["S", 3.01, -2.99, 0.41], ["S", 3.38, -0.39, -2.58], ["Cd", -1.02, 1.05, -4.11], ["S", -2.55, -0.56, 3.56]], "0": [["Cd", 1.48, -1.45, 1.51], ["Cd", -1.49, -1.46, -1.5], ["Cd", 1.46, 1.68, -1.46], ["Cd", -1.47, 1.68, 1.49], ["S", 2.89, 0.08, -2.89], ["S", -2.9, 0.08, 2.9], ["S", 2.95, -2.92, 0.01], ["S", -2.96, -2.92, 0.0], ["S", 0.0, -2.92, -2.96], ["S", 0.0, -2.93, 2.97], ["S", -2.96, 0.03, -2.95], ["S", 2.95, 0.03, 2.97], ["S", -2.96, 3.01, -0.03], ["S", -0.04, 3.02, -2.96], ["S", 2.96, 3.02, 0.05], ["S", 0.05, 3.02, 2.97]], "-1": [["Cd", -1.45, -1.47, -1.45], ["Cd", -1.46, 1.45, 1.46], ["Cd", 1.45, -1.48, 1.45], ["Cd", 1.47, 1.45, -1.47], ["S", -2.95, 2.93, 0.0], ["S", 0.0, 2.94, 2.96], ["S", 0.0, 2.94, -2.96], ["S", 2.96, 2.94, -0.01], ["S", 2.95, -0.03, 2.95], ["S", -2.95, -0.03, -2.95], ["S", -2.96, -0.02, 2.96], ["S", 2.97, -0.02, -2.97], ["S", 0.0, -2.98, 2.96], ["S", -2.96, -2.98, 0.0], ["S", 0.0, -2.98, -2.96], ["S", 2.96, -2.98, 0.0]]}}}, "notes": {"on all the methods": ["Charges from +5 to −1 were calculated, in a supercell of 54 atoms whose images lie 12.5 Å apart. There, at one mean-value k-point, away from Γ, VASP relaxed 107 defect structures with PBEsol, and then, with r²SCAN, the best at each charge that the defect held. A relaxation stops, often at its first step in the second functional, once it is predicted to gain under 4 meV more in the first or 8 meV in the second (16 after its first step), and that gain is counted. One that runs out of steps may have up to 50 meV left. The size correction (after Kumagai and Oba) uses a static permittivity of 9.1. Of the structures in PBEsol, 68 began from random distortions, at charges of +5, +4, +3, +2, +1, 0 and −1, and 22 of these came to no usable end. Where PBEsol left other forms near the best there, the lowest few were relaxed in r²SCAN too. Last, eleven in PBEsol began from the best structure of a nearby charge. That stage, with its finds carried to nearby charges, lowered the first supercell's own state by 0.24 eV at +4. Since the first supercell's size can decide between close structures, three more of them, at charges of +3, +2 and +1, were relaxed in r²SCAN in a larger one too. No clearly lower state came of that.", "Only the nearest neighbours are listed, so longer bonds may be left out.", "Every value leaves out spin–orbit coupling, which in r²SCAN narrows the host's gap by 0.02 eV (1%).", "The host was relaxed with its symmetry kept. On a coarser k-mesh that both codes took, VASP's gap with the supercell's PAW files differs from our DFT code's in HSE06 by −0.006 eV (−0.3%), and in DD-RSH-CAM by +0.008 eV (+0.3%).", "DD-RSH-CAM's share of exact exchange comes from the electronic permittivity in r²SCAN, and wasn't made self-consistent. Fitted to the screening in the random-phase approximation on r²SCAN's bands, its inverse range is 1.23 Å⁻¹.", "The search can still miss a lower structure. In 91 settled defects of a random sample, twelve further random starting structures at each charge that they held lowered the least energy at some Fermi level by over 0.1 eV in 11, in r²SCAN's first supercell. The median of those falls was 0.4 eV (17% of the gap), and the largest 1.9 eV. Counting unstable charges too, 27 of 424 states fell by over 0.1 eV. This record's values include no such further random structures.", "At a charge of +4, the stage with random starts replaced the search's earlier state, for a gain of under 0.5 eV. That earlier state didn't go on to any larger supercell or hybrid, where it could be the lower. ", "To scale any error here, 0.1 eV is 4.7% of this crystal's gap in HSE06. The tests and other runs of ours that the methods' notes cite mostly used earlier builds of the programs."], "on r²SCAN": ["Aligned by the mean electrostatic potential, HSE06's valence-band top lies 0.39 eV below r²SCAN's, and its conduction-band bottom 0.19 eV above r²SCAN's, whose gap is 1.53 eV with the supercell's settings. Unless it is said below, a deep level stays put while those edges move, so its depth changes by that edge's shift.", "With r²SCAN, VASP also relaxed the states that are stable or nearly so in a larger supercell, of 128 atoms whose images lie 16.6 Å apart, and corrected them likewise. That changed their energies by −0.22 eV at +5, −0.09 eV at +4, −0.07 eV at +3, +0.04 eV at +2, +0.16 eV at +1, +0.05 eV at 0, +0.07 eV at 0 with the hole trapped and −0.04 eV at −1. The results include those changes, while the structures are the first cell's. Any other charge takes the change of the nearest one that was repeated without a trapped carrier. Counting from the valence-band top, the first cell alone gave (+3/+2) at 0.18 eV; (+2/+1) at 0.20 eV; (+1/0) unsettled at 0.43 eV; (0/−1) at 1.26 eV. A still larger cell might move (+3/+2), (+2/+1) and (0/−1) by up to as much again, either way.", "The level (+1/0) isn't settled, since if the localised hole comes out too deep, it comes out too near the valence band. The crossing (+1/−1) doesn't depend on that, and lies 0.75 eV above the valence-band top. At the level (0/−1) the hole is localised on a single As (one with 4 Cd neighbours). Its energy is taken from the orbital that it empties, in the distorted cell with that orbital filled, since r²SCAN would spread it out, and moves with the valence-band top from r²SCAN to HSE06.", "At a charge of −1, it has 4 Cd at 2.53 Å, where S had 4 Cd at 2.55 Å. At a charge of +1, it has 1 S at 2.36 Å and 4 Cd at 2.62 to 2.79 Å, where S had 4 Cd at 2.55 Å, and lies 0.7 Å off the site, and one S atom has moved 1.2 Å towards the defect's site. At a charge of +2, with one unpaired electron and 46% of the atoms' spin on one As, it has 1 S at 2.28 Å and 1 Cd at 2.71 Å, where S had 4 Cd at 2.55 Å (of which 3 Cd are now 2.83 to 2.90 Å away), and lies 0.7 Å off the site, and one S atom has moved 1.3 Å towards the defect's site. At a charge of +3, it has 2 S at 2.29 to 2.35 Å and 2 Cd at 2.73 Å, where S had 4 Cd at 2.55 Å (of which 2 Cd are now 3.32 to 4.61 Å away), and lies 1.7 Å off the site, and one S atom has moved 0.9 Å towards the defect's site. At a charge of 0 the defect has the localised hole. 42% of its orbital is on one As, with 19% in all on two Cd and 18% in all on two S nearby. The As's 4 bonds to Cd, of 2.53 Å, lengthen by between 0.03 and 0.15 Å.", "At a charge of +5 it or the atoms near it can rearrange, but the best such structure that was found misses being stable by 0.14 eV where it comes nearest: it has 3 S at 2.28 Å, where S had 4 Cd at 2.55 Å (of which 4 Cd are now 3.30 to 5.24 Å away), and lies 2.2 Å off the site.", "The following capture's numbers are only for information, and aren't settled, since the carrier is loosely trapped, and in an earlier test in GaN such a one's emission came out 0.8 eV too low, or 23% of its gap. At a charge of 0 the defect can capture an electron from the conduction-band bottom, which frees 0.96 eV. The atoms then move, by 3.4 amu^½ Å in mass-weighted distance, and give 0.37 eV to phonons, so the emission peaks at 0.59 eV. That relaxation includes its change of −0.04 eV from the first supercell to the larger one in r²SCAN, since that cell changed the two charges' energies unequally. Of the first supercell's 0.41 eV, 0.13 eV is the correction for the cell's size, mostly for the ions' polarisation beyond it. The motion and its forces are only those within the cell. By the forces that set off that motion, the phonons' mean energy is 23 meV, and so the Huang–Rhys factor is 16. That makes the band 0.22 eV wide at half its height in the cold, and 0.34 eV at 300 K. The two states' parabolas cross 0.24 eV up, which is the classical barrier to capture without light. Any error in HSE06's gap passes into these energies.", "The spin isn't settled, since in the first supercell, with two unpaired electrons the charge of +1 lies only about 0.04 eV higher than with none. That near the valence-band top, and at so high a charge, (+3/+2) may not lie in the gap at all, given the error of the correction for the cell's size.", "These numbers aren't settled, and are only for information. Counted from the valence-band top, the runs put the level (+1/0) at 0.35 eV.", "At a charge of +4, where it isn't stable, the last carriers may be the band's own, which only so small a cell holds near the defect. The size correction reaches 3.9 eV in the first supercell, so the energy at a charge of +5 and +4 is less sure. The level (+3/+2) lies inside r²SCAN's own valence band, and would leave the gap if it moved with that edge to HSE06's. The level (+2/+1) lies inside r²SCAN's own valence band, and would leave the gap if it moved with that edge to HSE06's. In GaN, two holes that spread as far over their neighbours as this one still came out about 0.2 eV too deep, or 6% of its gap, in the larger supercell. The charges +2 and +1 are stable by 0.02 eV at most, which is within this method's error, so they may not all be stable.", "The chemical potentials rest on energies at 0 K in r²SCAN, by our DFT code, of the elements, the host and any competing phases, each relaxed within its symmetry and searched for lower magnetic states in small cells. Those phases were picked from lists of known and predicted crystals by earlier calculations and learned potentials' estimates, so one may have been missed. Unmeasured cells that seem to be only the host with a little of the guest weren't counted."], "on HSE06": ["Our DFT code then relaxed the perfect cell and nine of the defect's structures in HSE06, on the same lattice. The perfect cell's atoms hardly moved. The valence-band top is the perfect cell's highest level, moved by HSE06's step from its k-point to the true top, and the gap of 2.1 eV is HSE06's by our DFT code.", "At each structure's end our DFT code searched for a lower electronic state, with the net spin free. The atoms were held in that search, so it can miss a state that is lower only once they have moved. For the states that count it found none more than 0.03 eV lower.", "With r²SCAN, VASP also relaxed the states that are stable or nearly so in a larger supercell, of 128 atoms whose images lie 16.6 Å apart, and corrected them likewise. That changed their energies by −0.22 eV at +5, −0.09 eV at +4, −0.07 eV at +3, +0.04 eV at +2, +0.16 eV at +1, +0.07 eV at 0 and −0.04 eV at −1. HSE06 wasn't run in that cell, and its energies at those charges are given the same changes. A still larger cell might move a level by up to as much again, either way. Any other charge takes the change of the nearest one that was repeated without a trapped carrier. Where its own hole is spread and not trapped, that state takes the change of the one without it.", "As the Fermi level rises through the gap, the defect's charge goes from +5 to +3, then +1, then 0, then −1. (+5/+3) lies 0.03 eV above the valence-band top and 2.08 eV below the conduction-band bottom. It takes more than one electron at once (negative U), and there the charge +4 lies 0.13 eV higher. (+3/+1) lies 0.42 eV above the valence-band top and 1.69 eV below the conduction-band bottom. It takes more than one electron at once (negative U), and there the charge +2 lies 0.15 eV higher. (+1/0) lies 0.59 eV above the valence-band top and 1.52 eV below the conduction-band bottom. (0/−1) lies 1.01 eV above the valence-band top and 1.10 eV below the conduction-band bottom.", "Counting from the valence-band top, the study from r²SCAN's energies, in the same gap, has (+3/+2) at 0.30 eV; (+2/+1) at 0.31 eV; (+1/0) unsettled at 0.35 eV; (0/−1) at 1.14 eV. That study's energy at a charge of 0 isn't plain r²SCAN's, whose self-interaction tends to spread a carrier. The trapped hole's energy is taken from its orbital, as calculated in the same structure without that carrier.", "At a charge of −1, it has 4 Cd at 2.53 Å, where S had 4 Cd at 2.55 Å. At a charge of 0, with one unpaired electron and 52% of the atoms' spin on one As, it has 4 Cd at 2.56 to 2.68 Å, where S had 4 Cd at 2.55 Å. At a charge of +1, it has 1 S at 2.35 Å and 4 Cd at 2.62 to 2.82 Å, where S had 4 Cd at 2.55 Å, and lies 0.7 Å off the site, and one S atom has moved 1.3 Å towards the defect's site. At a charge of +3, it has 2 S at 2.28 to 2.33 Å and 2 Cd at 2.73 Å, where S had 4 Cd at 2.55 Å (of which 2 Cd are now 3.36 to 4.65 Å away), and lies 1.7 Å off the site, and one S atom has moved 0.9 Å towards the defect's site. At a charge of +5, it has 3 S at 2.26 Å, where S had 4 Cd at 2.55 Å (of which 4 Cd are now 3.31 to 5.23 Å away), and lies 2.2 Å off the site.", "The defect's own relaxation in HSE06 gained 0.01 eV at +5, 0.01 eV at +4, 0.01 eV at +3, 0.03 eV at +2, 0.01 eV at +1, 0.00 eV at 0 and 0.00 eV at −1. With self-interaction taken out, the study in r²SCAN traps a hole 1.14 eV from the valence-band top, at a charge of 0. Methods can differ by half an eV or more on such a carrier, even on one structure.", "At a charge of 0 the defect can capture an electron from the conduction-band bottom, which frees 1.10 eV. The atoms then move, by 3.4 amu^½ Å in mass-weighted distance, and give 0.41 eV to phonons, so the emission peaks at 0.69 eV. Of that relaxation, 0.13 eV is the correction for the cell's size, mostly for the ions' polarisation beyond it. The motion and its forces are only those within the cell. By the forces that set off that motion, the phonons' mean energy is 24 meV, and so the Huang–Rhys factor is 17. That makes the band 0.23 eV wide at half its height in the cold, and 0.35 eV at 300 K. The two states' parabolas cross 0.29 eV up, which is the classical barrier to capture without light. Any error in HSE06's gap passes into these energies. Stiff modes rule the phonons' mean energy, so the Huang–Rhys factor is a lower bound. This hybrid's light, as it's calculated here, wasn't checked against measurement.", "That near the valence-band top, and at so high a charge, (+5/+3) may not lie in the gap at all, given the error of the correction for the cell's size. At a charge of +5 the correction for the cell's size is 4.0 eV. It takes the charge as a point, and hasn't been tested here at so high a charge, so what rests on that state is less sure than usual.", "No charge more positive than +5 was calculated, though it may reach one, so a level may be missing, and the formation energy too high.", "At a charge of +5 it has moved so far that it is really an interstitial beside a vacancy."], "on DD-RSH-CAM": ["Our DFT code then relaxed the perfect cell and nine of the defect's structures in DD-RSH-CAM, on the same lattice. The perfect cell's atoms hardly moved. The valence-band top is the perfect cell's highest level, moved by DD-RSH-CAM's step from its k-point to the true top, and the gap of 2.7 eV is DD-RSH-CAM's by our DFT code. DD-RSH-CAM's share of exact exchange falls from 100% at short range to 18% at long range, which is the inverse of the crystal's electronic permittivity, and is half way between at 0.4 Å.", "At each structure's end our DFT code searched for a lower electronic state, with the net spin free. The atoms were held in that search, so it can miss a state that is lower only once they have moved. For the states that count it found none more than 0.03 eV lower.", "With r²SCAN, VASP also relaxed the states that are stable or nearly so in a larger supercell, of 128 atoms whose images lie 16.6 Å apart, and corrected them likewise. That changed their energies by −0.22 eV at +5, −0.09 eV at +4, −0.07 eV at +3, +0.04 eV at +2, +0.16 eV at +1, +0.07 eV at 0 and −0.04 eV at −1. DD-RSH-CAM wasn't run in that cell, and its energies at those charges are given the same changes. A still larger cell might move a level by up to as much again, either way. Any other charge takes the change of the nearest one that was repeated without a trapped carrier. Where its own hole is spread and not trapped, that state takes the change of the one without it.", "As the Fermi level rises through the gap, the defect's charge goes from +5 to +3, then +1, then 0, then −1. (+5/+3) lies 0.43 eV above the valence-band top and 2.25 eV below the conduction-band bottom. It takes more than one electron at once (negative U), and there the charge +4 lies 0.21 eV higher. (+3/+1) lies 0.77 eV above the valence-band top and 1.91 eV below the conduction-band bottom. It takes more than one electron at once (negative U), and there the charge +2 lies 0.15 eV higher. (+1/0) lies 0.96 eV above the valence-band top and 1.72 eV below the conduction-band bottom. (0/−1) lies 1.38 eV above the valence-band top and 1.30 eV below the conduction-band bottom.", "Counting from the valence-band top, the study from r²SCAN's energies, in HSE06's gap of 2.1 eV, has (+3/+2) at 0.30 eV; (+2/+1) at 0.31 eV; (+1/0) unsettled at 0.35 eV; (0/−1) at 1.14 eV. That puts (+3/+2) 1.81 eV, (+2/+1) 1.79 eV and (0/−1) 0.96 eV below HSE06's conduction-band bottom. That study's energy at a charge of 0 isn't plain r²SCAN's, whose self-interaction tends to spread a carrier. The trapped hole's energy is taken from its orbital, as calculated in the same structure without that carrier.", "At a charge of −1, it has 4 Cd at 2.54 Å, where S had 4 Cd at 2.55 Å. At a charge of 0, with one unpaired electron and 56% of the atoms' spin on one As, it has 4 Cd at 2.58 to 2.71 Å, where S had 4 Cd at 2.55 Å. At a charge of +1, it has 1 S at 2.33 Å and 4 Cd at 2.63 to 2.83 Å, where S had 4 Cd at 2.55 Å, and lies 0.7 Å off the site, and one S atom has moved 1.3 Å towards the defect's site. At a charge of +3, it has 2 S at 2.27 to 2.31 Å and 2 Cd at 2.74 Å, where S had 4 Cd at 2.55 Å (of which 2 Cd are now 3.36 to 4.64 Å away), and lies 1.7 Å off the site, and one S atom has moved 0.9 Å towards the defect's site. At a charge of +5, it has 3 S at 2.25 Å, where S had 4 Cd at 2.55 Å (of which 4 Cd are now 3.30 to 5.22 Å away), and lies 2.2 Å off the site.", "The defect's own relaxation in DD-RSH-CAM gained 0.02 eV at +5, 0.02 eV at +4, 0.02 eV at +3, 0.04 eV at +2, 0.02 eV at +1, 0.01 eV at 0 and 0.00 eV at −1. With self-interaction taken out, the study in r²SCAN traps a hole 1.14 eV from the valence-band top, at a charge of 0. Methods can differ by half an eV or more on such a carrier, even on one structure.", "At a charge of 0 the defect can capture an electron from the conduction-band bottom, which frees 1.30 eV. The atoms then move, by 3.8 amu^½ Å in mass-weighted distance, and give 0.50 eV to phonons, so the emission peaks at 0.80 eV. Of that relaxation, 0.14 eV is the correction for the cell's size, mostly for the ions' polarisation beyond it. The motion and its forces are only those within the cell. By the forces that set off that motion, the phonons' mean energy is 23 meV, and so the Huang–Rhys factor is 22. That makes the band 0.25 eV wide at half its height in the cold, and 0.39 eV at 300 K. The two states' parabolas cross 0.32 eV up, which is the classical barrier to capture without light. Any error in DD-RSH-CAM's gap passes into these energies. Stiff modes rule the phonons' mean energy, so the Huang–Rhys factor is a lower bound. This hybrid's light, as it's calculated here, wasn't checked against measurement.", "At a charge of +5 the correction for the cell's size is 4.0 eV. It takes the charge as a point, and hasn't been tested here at so high a charge, so what rests on that state is less sure than usual.", "No charge more positive than +5 was calculated, though it may reach one, so a level may be missing, and the formation energy too high.", "At a charge of +5 it has moved so far that it is really an interstitial beside a vacancy."]}, "run_times": ["HSE06 single point, with a search for lower states, in our DFT code, 2 runs (54 atoms): 143 to 210 s each on 8 vCPUs (AMD EPYC, Intel Xeon).", "HSE06 relaxation, with a search for lower states, in our DFT code, 10 runs (54 atoms): 67 to 852 s each on 8 vCPUs (AMD EPYC, Intel Xeon).", "HSE06 band edges of the host in our DFT code (2 atoms): 5 s on 16 vCPUs (AMD EPYC).", "DD-RSH-CAM single point, with a search for lower states, in our DFT code, 2 runs (54 atoms): 177 to 201 s each on 8 vCPUs (AMD EPYC).", "DD-RSH-CAM relaxation, with a search for lower states, in our DFT code, 10 runs (54 atoms): 152 to 1,207 s each on 8 vCPUs (AMD EPYC, Intel Xeon).", "DD-RSH-CAM band edges of the host in our DFT code (2 atoms): 7 s on 16 vCPUs (AMD EPYC).", "HSE06 single point of a reference in our DFT code, 2 runs (2 to 32 atoms): 28 to 44 s each on 8 vCPUs (AMD EPYC).", "r²SCAN single point, with a search for lower states, in our DFT code, 6 runs (54 atoms): 43 to 331 s each on 8 vCPUs (AMD EPYC, Intel Xeon).", "r²SCAN single point of a reference in our DFT code, 2 runs (2 to 32 atoms): 5 to 6 s each on 8 vCPUs (AMD EPYC).", "G₀W₀ of the host in our DFT code (2 atoms): 7 s on 16 vCPUs (AMD EPYC).", "G₀W₀ of a doped supercell in our DFT code, 2 runs (54 atoms): 271 to 279 s each on 16 vCPUs (AMD EPYC)."]}